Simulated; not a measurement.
{"formula": "CaRh6P4", "space_group": "P-6m2", "property": "electric field gradients and quadrupole couplings", "method": {"name": "r²SCAN", "program": "dft", "known_error": "In our tests on 74 crystals, 83 quadrupole couplings of various elements lay typically 10% from the measured ones, and within 25% four times in five, though small ones can be far off."}, "notes": ["The gradients are for atoms at rest. Vzz is the tensor's principal value of largest size. A coupling is the size of eQVzz/h, for the isotope's tabulated quadrupole moment Q (Stone, IAEA, INDC(NDS)-0833, 2021). A site's number counts its element's sites in the structure's order."], "caution": "Some of these results are doubtful; see the notes after them.", "values": {"sites": {"Ca": {"Vzz_1e21_V_per_m2": -1.01, "asymmetry": 0.0, "Vzz_axis": "along c", "isotope": "43Ca", "quadrupole_coupling_size_MHz": 0.995, "highest_NQR_line_MHz": 0.213}, "Rh1": {"Vzz_1e21_V_per_m2": -1.79, "asymmetry": 0.39}, "Rh2": {"Vzz_1e21_V_per_m2": 2.72, "asymmetry": 0.9}, "P1": {"Vzz_1e21_V_per_m2": -0.65, "asymmetry": 0.0}, "P2": {"Vzz_1e21_V_per_m2": -2.36, "asymmetry": 0.71}}}, "structure": {"cell": {"a": 6.984, "c": 3.669}, "sites": [["Ca", "1a", 0, 0, 0], ["Rh", "3j", 0.5337, 0.4663, 0], ["Rh", "3k", 0.1987, 0.8013, 0.5], ["P", "1c", "1/3", "2/3", 0], ["P", "3k", 0.8116, 0.1884, 0.5]], "relaxed_in": "r²SCAN", "starting_structure": "a calculated one from the Open Quantum Materials Database"}, "ground_state": {"method": "r²SCAN", "program": "dft", "energy_above_hull_meV_per_atom": 41, "magnetic_order": "none"}, "notes_on_the_results": {"notes": ["At Rh1, Rh2, P1 and P2, a coarser mesh of k-points may change the gradient by up to a quarter, or by 0.04 × 10²¹ V/m² where it is small.", "Where the asymmetry is near 1, Vzz's sign and axis say little."]}, "run_times": {"this_property": ["r²SCAN single point with electric field gradients, 2 runs (11 atoms): 23 s (686 k-points) and 38 s (1,377 k-points) on 4 vCPUs (AMD EPYC)."]}}